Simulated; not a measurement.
{"formula": "TiCoB", "space_group": "P-62m", "property": "electric field gradients and quadrupole couplings", "method": {"name": "r²SCAN", "program": "dft", "known_error": "In our tests on 74 crystals, 83 quadrupole couplings of various elements lay typically 10% from the measured ones, and within 25% four times in five, though small ones can be far off."}, "notes": ["The gradients are for atoms at rest. Vzz is the tensor's principal value of largest size. A coupling is the size of eQVzz/h, for the isotope's tabulated quadrupole moment Q (Stone, IAEA, INDC(NDS)-0833, 2021). A site's number counts its element's sites in the structure's order.", "The remaining notes are on the crystal's structure and ground state.", "r²SCAN puts the magnetic metals Cr, Fe and Co too low in energy beside many of their compounds, so one that has been made can seem unstable, most of all where that element is among its competing phases."], "caution": "Some of these results are doubtful; see the notes after them.", "values": {"sites": {"Ti": {"Vzz_1e21_V_per_m2": -1.26, "asymmetry": 0.32, "isotope": "49Ti", "quadrupole_coupling_size_MHz": 7.52, "highest_NQR_line_MHz": 1.59}, "Co": {"Vzz_1e21_V_per_m2": 0.28, "asymmetry": 0.8, "isotope": "59Co", "quadrupole_coupling_size_MHz": 2.82, "highest_NQR_line_MHz": 0.562}, "B1": {"Vzz_1e21_V_per_m2": -0.29, "asymmetry": 0.0, "Vzz_axis": "along c", "isotope": "11B", "quadrupole_coupling_size_MHz": 0.283, "highest_NQR_line_MHz": 0.142}, "B2": {"Vzz_1e21_V_per_m2": -0.1, "asymmetry": 0.0, "Vzz_axis": "along c", "isotope": "11B", "quadrupole_coupling_size_MHz": 0.097, "highest_NQR_line_MHz": 0.048}}}, "structure": {"cell": {"a": 5.777, "c": 3.148}, "sites": [["Ti", "3f", 0.4162, 0, 0], ["Co", "3g", 0.7588, 0, 0.5], ["B", "1a", 0, 0, 0], ["B", "2d", "1/3", "2/3", 0.5]], "relaxed_in": "r²SCAN", "starting_structure": "a calculated one from the Open Quantum Materials Database"}, "ground_state": {"method": "r²SCAN", "program": "dft", "energy_above_hull_meV_per_atom": 17, "magnetic_order": "none"}, "notes_on_the_results": {"notes": ["By Löwdin's projections, B1's p orbital along the axis of Vzz holds 0.97 electrons, and the two across it 0.97 each on average; B2's p orbital along the axis of Vzz holds 0.95 electrons, and the two across it 0.99 each on average. These counts move charge from anions to cations, so they compare only between sites with like neighbours, and to about 0.03 electron. In our tests an imbalance of under 0.2 electron followed the gradient poorly.", "At Ti and Co, a coarser mesh of k-points may change the gradient by up to a quarter, or by 0.04 × 10²¹ V/m² where it is small.", "Where the asymmetry is near 1, Vzz's sign and axis say little."]}, "run_times": {"this_property": ["r²SCAN single point with electric field gradients (9 atoms, 5,096 k-points): 17 s on 16 vCPUs (AMD EPYC).", "r²SCAN single point with electric field gradients (9 atoms, 2,420 k-points): 35 s on 4 vCPUs (AMD EPYC).", "r²SCAN single point (9 atoms, 1,600 k-points): 40 s on 4 vCPUs (AMD EPYC).", "Together these used 9.5 vCPU-minutes."]}}